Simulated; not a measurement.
{"material": "amorphous Si₆₆B₂₇Ca₇ oxynitride with 19% N", "nominal_atomic_percent": {"B": 10.23, "Ca": 2.65, "N": 11.8, "O": 50.31, "Si": 25.01}, "how_its_cells_were_made": "The learned potential PET-MAD-S 1.6 cooled 6 melts of about 100 atoms (starting temperature 4200 to 4500 K) at 110 to 120 K/ps, with its pressure corrected to DFT's, to 45% of their starting temperature, and then to 300 K in a few ps. VASP, in r²SCAN+rVV10 without spin, then relaxed each glass's atoms and volume at 0 K. Springs kept the hot anions from pairing. So fast a quench leaves more disorder than a real glass has, and the composition may really crystallise or unmix.", "caution": "Some of these results are doubtful; see the notes after them.", "cell": "Number 2 of 6. One cell's values scatter about the glass's.", "atoms_in_the_cell": {"B": 10, "Ca": 3, "N": 12, "O": 50, "Si": 25}, "structure": {"method": "A learned potential's quench, last relaxed in r²SCAN+rVV10 by our DFT code.", "cubic_cell_side_angstrom": 11.133, "positions_angstrom": {"B": [[6.06, 9.45, 9.08], [0.88, 5.35, 0.92], [4.07, 3.19, 7.18], [7.64, 8.05, 5.09], [0.15, 8.4, 2.45], [9.96, 5.25, 10.68], [6.31, 11.12, 11.03], [6.7, 0.43, 7.62], [9.79, 7.82, 10.1], [6.13, 1.58, 0.91]], "Ca": [[2.82, 7.2, 3.03], [7.59, 3.72, 2.51], [8.8, 2.33, 10.09]], "N": [[1.62, 9.65, 4.84], [5.21, 0.46, 0.68], [6.22, 4.38, 4.28], [2.07, 5.81, 1.1], [7.07, 9.31, 5.5], [2.65, 1.26, 4.91], [8.83, 8.08, 4.22], [6.17, 10.24, 7.85], [6.63, 9.89, 10.37], [7.48, 0.85, 6.41], [10.77, 4.84, 0.79], [4.49, 6.82, 1.47]], "O": [[4.29, 4.51, 11.13], [9.1, 2.72, 1.08], [2.4, 7.19, 5.65], [5.03, 2.98, 6.24], [9.52, 4.36, 9.84], [7.52, 3.32, 7.58], [7.24, 1.01, 0.12], [9.1, 8.87, 10.66], [7.02, 7.57, 0.53], [7.09, 6.85, 5.49], [7.87, 9.6, 1.82], [3.4, 3.81, 4.43], [11.12, 10.7, 8.52], [0.79, 11.02, 0.83], [8.68, 10.81, 4.02], [4.28, 6.31, 7.49], [6.43, 1.32, 8.62], [2.74, 3.21, 6.89], [6.03, 2.7, 1.51], [10.08, 3.66, 3.19], [9.28, 3.05, 5.57], [0.62, 0.62, 3.38], [2.81, 1.18, 1.81], [9.74, 6.62, 10.68], [5.9, 5.75, 9.52], [10.58, 8.08, 9.01], [9.48, 10.3, 6.53], [1.21, 8.49, 1.6], [4.89, 11.0, 5.66], [0.12, 7.28, 3.27], [4.64, 3.31, 8.43], [5.15, 1.87, 3.97], [1.46, 9.24, 10.15], [4.62, 6.53, 4.74], [0.8, 3.49, 5.09], [6.62, 3.39, 10.03], [10.33, 9.35, 2.43], [0.62, 2.46, 1.5], [4.23, 10.71, 3.17], [3.2, 9.87, 0.88], [9.63, 1.59, 7.74], [6.7, 6.7, 3.01], [4.49, 8.58, 6.34], [3.49, 6.72, 10.0], [11.01, 7.74, 5.84], [10.07, 5.52, 4.91], [0.36, 0.72, 6.06], [1.52, 8.81, 7.54], [5.45, 8.24, 8.96], [6.69, 5.17, 0.89]], "Si": [[10.48, 0.26, 7.21], [8.19, 10.62, 5.57], [6.17, 6.02, 4.4], [10.44, 3.36, 1.61], [0.59, 9.2, 8.79], [1.31, 0.14, 4.82], [6.22, 2.93, 8.52], [3.95, 7.1, 6.12], [7.67, 8.99, 0.29], [1.64, 9.68, 0.54], [1.34, 8.47, 5.95], [5.85, 4.64, 10.73], [4.2, 0.63, 4.43], [8.46, 2.28, 6.74], [10.4, 3.93, 4.76], [5.0, 3.35, 4.62], [3.57, 5.96, 0.35], [2.33, 2.92, 5.3], [6.13, 6.64, 1.49], [4.76, 6.78, 9.0], [5.6, 9.71, 6.32], [8.87, 9.45, 3.11], [1.2, 1.03, 1.93], [10.23, 7.12, 4.58], [3.91, 11.13, 1.62]]}}, "density": {"method": "The volume that VASP's r²SCAN+rVV10 gave after the learned potential's quench.", "known_error": "It was 4% from the measured density (root mean square) in 45 oxide glasses and dense films.", "g_per_cm3": 2.28}, "thermal_conductivity": {"method": "Calculated by the harmonic theory of Allen and Feldman, in r²SCAN+rVV10 without spin, by our plane-wave PAW DFT code. That relaxed the cell's atoms again at its volume, to 0.003 eV/Å, and found its force constants by perturbation theory, at 500 eV and Γ. They were interpolated to 4×4×4 wavevectors, with the long-ranged forces of the Born charges. A mode's diffusivity sums its couplings to the others by the heat flux, and we gave that sum's delta function a Gaussian's standard deviation of 1.6 meV, which is four spacings of the lower half of the modes. The modes have Bose–Einstein statistics, and the structure is frozen at every temperature. Anharmonicity, the long free paths of sound waves, any electrons' heat and a film's interfaces are left out.", "known_error": "It usually reads low, and it failed its check on films. For about 55 bulk oxide glasses at room temperature, it gave a median 0.8 of the measured value, and 0.65 to 1.1 for eight in ten. About a quarter of those were measured as diffusivities, which we multiplied by our own heat capacities. For 19 oxide and nitride films the median was 0.8 too, but that range was 0.5 to 1.6, and it predicted the changes between one laboratory's films no better than assuming none. In–Zn and In–Ga–Zn oxides read 0.45 to 0.75, and no oxide of Hf or Zr could be checked. Other temperatures are nearly unchecked, and the cold values can be much lower still, as Si₃N₄'s was at 100 K.", "at_300_k_w_per_m_k": 0.801, "along_x_y_and_z_at_300_k_w_per_m_k": [0.777, 0.77, 0.856], "by_temperature_w_per_m_k": {"100 K": 0.385, "150 K": 0.541, "200 K": 0.653, "250 K": 0.737, "300 K": 0.801, "400 K": 0.89, "500 K": 0.946, "600 K": 0.983}}, "dielectric_response": {"method": "Perturbation theory in r²SCAN+rVV10 by our DFT code, on a shifted 2×2×2 mesh, with the ions' part from the harmonic modes at Γ. One soft mode can dominate that part in a cell.", "known_error": "These weren't themselves checked against measurements. In 356 oxide cells both constants were a median 2% above those of a method in VASP, whose static constant erred by about 25% against measured oxides. That one was 1.6 to 1.8 times too high for five of nine films with much La or Zr, and only 0.4 to 0.6 of the four highest measured constants, those of Nb₂O₅, SrTa₂O₆, LaLuO₃ and a bismuth borate.", "electronic_dielectric_constant": 2.44, "static_dielectric_constant": 5.39, "mean_born_charges_e": {"B": 2.04, "Ca": 2.37, "N": -1.98, "O": -1.68, "Si": 3.21}}, "notes_on_the_results": {"caution": ["In this cell, as last relaxed in r²SCAN+rVV10 by our DFT code, boron has only two neighbours within 2 Å at 1 of 10 sites. The learned potential's fast quench often leaves such atoms, which a real glass needn't have. In r²SCAN+rVV10, cells with them typically have a harmonic mode at 1,800 to 2,100 cm⁻¹, which cells without them lack."]}, "run_times": ["r²SCAN+rVV10 relaxation, perturbation theory with a field and Allen–Feldman sums in our DFT code (100 atoms): 498 s on 16 vCPUs (AMD EPYC)."]}